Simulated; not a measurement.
{"step": "SiBr3Cl* → SiBr2Cl* + Br*", "face": "hexagonal MoSi₂(10-11)", "about": "Part of a network of reactions for the thermal atomic layer deposition of MoSi2 on itself. The slab was cut from the crystal at rev-vdW-DF2's lattice (a = 4.612, c = 6.600 Å), and is 6.8 Å thick, with its lowest 45% of atoms held and Si outermost. In rev-vdW-DF2 it had the lowest surface energy, by only 0.7%, of 24 endings of 6 low-index faces that aren't polar, each in its smallest cell, at chemical potentials midway between those of the film's equilibria with its two neighbouring solids. In rev-vdW-DF2's tests of this slab with Cl, CO and an adatom, a finer k-mesh than the energies' moved an energy of adsorption by up to 0.02 eV (1.5%), a wider cell (where the site was the same) by 0.02 eV (1.3%), and more held layers by 0.03 eV (2.0%), where the percentages are of those energies' mean size. The solid MoSi2 of a cycle's reactions is the usual form, against which this one's static energy is +0.028 eV an atom in rev-vdW-DF2. The film is taken to be this form of the crystal, though it may grow in another, or be amorphous.", "method": "Plane-wave PAW DFT in our DFT code. rev-vdW-DF2 made the structures and vibrations, from starts that learned potentials proposed, and r²SCAN+rVV10, optB88-vdW and RPBE are single points on those structures. optB88-vdW is close kin to rev-vdW-DF2, so their agreement shows little, and RPBE has no dispersion, so it binds large fragments too weakly. A star marks what is adsorbed. Each fragment is alone in its cell on a clean face, where a film that grows is crowded and rough. Energies are electronic, with no zero-point energy unless they say so. The slab is Mo18Si42, with its lowest 27 atoms held, in a cell of 1.07 nm² by 25 Å, with a dipole correction. Its k-mesh is 2×2 shifted for structures and 3×3 for energies, which are extrapolated from a Gaussian smearing of 0.2 eV. Each energy had a search for lower electronic states. rev-vdW-DF2's also tested for a magnet, and the other methods have spin only where it found one. Wavenumbers are with the slab held still, so by the reduced mass the stretch of a bond to one of its atoms is too low, by up to about half where that atom is much the lighter. Reactants and products are each at their lowest found, and apart, from runs that aren't among those timed here. For a metal complex that any cycle doses, a whole silane, H2, O2, O3 and N2O, that is only among the forms in which it lands from the gas. Free molecules and solids were relaxed in rev-vdW-DF2 too, in cells and meshes of their own, and each method has one cutoff for them and the slab. Atoms count as bonded within 1.22 times the sum of their covalent radii plus 0.1 Å, and hollows of different stacking aren't told apart.", "search": "The learned potential PET-MAD began 18 scans and 40 guesses with the bonds half made, and refined the lowest, which it also tried at 24 other places. Another learned potential climbed from 32 copies of the lowest tops. DFT tried 4 of the lowest paths, and a lower one may exist. Moves between sites and conformers are taken to be faster than the step. One calculator jumped between all these structures, which is the likely cause of any warning on its trajectory's energy.", "known_errors": ["Against 15 barriers of small molecules on Ru, Rh, Ir and NiAl, derived from measurements (three are those of functionals that match molecular beams, one of them RPBE), the mean absolute error was 0.41 eV (46% of the mean size) in rev-vdW-DF2, 0.50 (55%) in r²SCAN+rVV10, 0.35 (39%) in optB88-vdW and 0.16 (18%) in RPBE. On average rev-vdW-DF2 put the 7 from the gas 0.56 eV (77%) too low, the 5 splittings on the surface 0.29 eV (31%) too low and the 3 recombinations 0.28 eV (22%) too high. In rev-vdW-DF2, 29 differences between them of over 0.2 eV (0.87 on average) were 58% off, and 86% had the right sign. So rev-vdW-DF2 missed our pass mark (0.2 eV and 25%, with differences under 50% off and 85% right in sign). RPBE met it. Trends between faces are barely tested. No measured case had a halogen, a precursor or a large ligand, or was on Mo or a silicide.", "A random 162 steps were searched again on PET-MAD alone, about three times as hard and from another seed. In rev-vdW-DF2 its top was over 0.1 eV lower (about 14% of a typical barrier) in 24, and that much higher in 11. Only 10 of the lower ones were converged saddles that lead to the products, and those were at most 0.5 eV lower.", "As a test of the program alone, VASP made r²SCAN+rVV10 single points on the same structures for 1099 steps of smaller fragments without spin. Its barriers differed from our DFT code's by a mean 0.004 eV (0.6% of their mean size), and by at most 0.03."], "outcome": "The top is a saddle that was converged on DFT's forces, with a negative curvature along its mode. DFT relaxations from its two sides gave the structures before and after it. Those could stop at 0.05 eV/Å, so either may be a shelf and no true minimum.", "top_above_the_reactants_eV": {"rev-vdW-DF2": 0.56, "r²SCAN+rVV10": 0.7, "optB88-vdW": 0.57, "RPBE": 0.89, "range": "0.33 eV, 49% of their mean size (0.14 eV without RPBE)"}, "top_above_the_free_molecule_eV": {"rev-vdW-DF2": 0.03, "r²SCAN+rVV10": 0.16, "optB88-vdW": -0.07, "RPBE": 1.16, "range": "1.23 eV, 346% of their mean size (0.23 eV without RPBE)", "signs": "differ"}, "reaction_energy_eV": {"rev-vdW-DF2": -1.04, "r²SCAN+rVV10": -1.19, "optB88-vdW": -0.98, "RPBE": -0.3, "range": "0.89 eV, 101% of their mean size (0.21 eV without RPBE)", "signs": "agree"}, "rates": {"about": "By transition-state theory, at kT/h over the highest in free energy of the top and the two sides, with no tunnelling, diffusion or count of equivalent paths. Where two fragments meet, a constant is per site, and is to be multiplied by both coverages. The adsorbate's atoms vibrate harmonically on a rigid slab, with imaginary modes and those under 50 cm⁻¹ raised to that, which understates the entropy of what is loosely bound.", "°C": [200, 300, 400], "forward": {"rev-vdW-DF2_zero_point_change_to_the_top_eV": -0.03, "rev-vdW-DF2_prefactor_over_the_top_at_300_°C_per_s": "4.7e+12", "log10_rate_constant_per_s": {"rev-vdW-DF2": [7.0, 8.0, 8.7], "r²SCAN+rVV10": [5.5, 6.8, 7.7], "optB88-vdW": [6.8, 7.9, 8.6], "RPBE": [3.4, 5.1, 6.2], "range": [3.6, 2.9, 2.5], "range_without_RPBE": [1.5, 1.2, 1.0]}}, "backward": {"rev-vdW-DF2_zero_point_change_to_the_top_eV": -0.01, "rev-vdW-DF2_prefactor_over_the_top_at_300_°C_per_s": "1.0e+13", "log10_rate_constant_per_s": {"rev-vdW-DF2": [-4.0, -1.0, 1.1], "r²SCAN+rVV10": [-7.0, -3.5, -1.0], "optB88-vdW": [-3.5, -0.6, 1.4], "RPBE": [0.4, 2.6, 4.2], "range": [7.4, 6.1, 5.2], "range_without_RPBE": [3.5, 2.9, 2.4]}}, "from_the_gas": {"about": "Of an ideal gas that is trapped at every collision, and then either leaves or takes this step, on 15 sites a nm².", "collisions_per_site_and_s_at_10_Pa": [4600.0, 4200.0, 3900.0], "log10_chance_per_collision": {"rev-vdW-DF2": [-5.1, -4.8, -4.6], "r²SCAN+rVV10": [-6.4, -5.9, -5.5], "optB88-vdW": [-3.9, -3.9, -3.8], "RPBE": [-17.0, -14.7, -13.0], "range": [13.1, 10.8, 9.2], "range_without_RPBE": [2.5, 2.0, 1.7]}}}, "in_rev-vdW-DF2": {"apart": {"SiBr3Cl*": "no bond to the slab", "Br*": "Br to 1 Mo and 1 Si", "SiBr2Cl*": "Si to 1 Si; Br to 1 Mo and 1 Si"}, "along_the_path": {"before": {"eV_against_the_top_on_the_structures_mesh": -0.48, "parting_Si2–Br3_Å": 2.21, "bonded": "no bond to the slab"}, "top": {"eV_against_the_top_on_the_structures_mesh": 0.0, "parting_Si2–Br3_Å": 2.54, "bonded": "Br to 1 Mo and 1 Si"}, "after": {"eV_against_the_top_on_the_structures_mesh": -1.51, "parting_Si2–Br3_Å": 3.65, "bonded": "Si to 1 Si; Br to 1 Mo and 1 Si"}}, "at_the_top": {"bonds_to_the_slab_Å": {"Br3–Si(s)": [2.69], "Br3–Mo(s)": [2.8]}, "own_bonds_Å": {"Cl1–Si2": 2.07, "Si2–Br3": 2.54, "Si2–Br4": 2.25, "Si2–Br5": 2.26}, "bader_charge_e": -0.37, "bader_charges_e": {"Cl1": -0.71, "Si2": 1.99, "Br3": -0.43, "Br4": -0.61, "Br5": -0.6}, "work_function_eV": {"clean": 5.07, "with_it": 5.24}, "d_band_centre_of_the_bonded_atoms_when_clean_eV": -0.1, "largest_move_of_a_slab_atom_Å": 0.8, "wavenumbers_cm-1": "46i 11 21 33 40 53 76 91 98 122 137 180 347 418 513", "structure_Å": "Cl1 0.00 0.00 4.70; Si2 0.92 -0.64 2.96; Br3 -1.12 -0.74 1.44; Br4 1.53 -2.78 3.28; Br5 2.77 0.64 2.73; Mo(s) -0.58 0.11 -1.17; Si(s) -3.40 -1.47 0.23"}}, "notes": ["SiBr3Cl* is taken as it lands from the gas, with no full bond from its Si to the slab. A form with one may be much lower, and may be the one in which it lands on another face.", "In RPBE the reactant lies above the free molecule at this structure, so that method's rates here mean little."], "doubts": ["Some of these results are doubtful; see the notes after them."], "notes_on_the_results": {"doubts": ["Br* moves an atom of the slab by 0.8 Å, so it doesn't simply lie on the face as that was cut.", "SiBr2Cl* moves an atom of the slab by 1.11 Å, so it doesn't simply lie on the face as that was cut.", "The top moves an atom of the slab by 0.8 Å, so it doesn't simply lie on the face as that was cut."]}, "run_times": ["a search for a fragment's poses with the learned potential PET-MAD (65 atoms): 687 s on 16 vCPUs (Intel Xeon).", "a search for a step's saddles with the learned potential PET-MAD (65 atoms): 466 s on 16 vCPUs (AMD EPYC).", "rev-vdW-DF2 search for a saddle and its ends in our DFT code, with the learned potential PET-MAD choosing the steps, 2 runs (65 atoms): 290 to 951 s each on 16 vCPUs (AMD EPYC, Intel Xeon).", "rev-vdW-DF2 relaxation of a slab in our DFT code (60 atoms): 35 s on 16 vCPUs (Intel Xeon).", "rev-vdW-DF2 single point on a slab in our DFT code, with a search for lower electronic states, 3 runs (60 to 65 atoms): 21 to 184 s each on 16 vCPUs (AMD EPYC, Intel Xeon).", "r²SCAN+rVV10 single point on a slab in our DFT code, with a search for lower electronic states, 2 runs (60 to 65 atoms): 94 to 302 s each on 16 vCPUs (Intel Xeon).", "optB88-vdW single point on a slab in our DFT code, with a search for lower electronic states, 2 runs (60 to 65 atoms): 31 to 38 s each on 16 vCPUs (AMD EPYC, Intel Xeon).", "RPBE single point on a slab in our DFT code, with a search for lower electronic states, 2 runs (60 to 65 atoms): 21 to 33 s each on 16 vCPUs (AMD EPYC, Intel Xeon).", "searches for saddles and their ends with a learned potential, and not DFT (65 atoms): 38 s on one shared H100.", "rev-vdW-DF2 force constants of an adsorbate by finite differences in our DFT code (65 atoms): 870 s on 16 vCPUs (Intel Xeon)."]}